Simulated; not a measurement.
{"formula": "Zr4Co3Ir", "space_group": "Pmmm", "property": "plasma frequency and Fermi velocity", "method": {"name": "r²SCAN", "program": "The DFT code and BoltzTraP2 26.3.1", "known_error": "In our tests on 28 metals, its plasma frequencies missed the measured ones by 13% in the median and were mostly too high, most of all in the magnets Fe and FeSn, at 1.7 and 2.6 times the measured."}, "notes": ["BoltzTraP2 interpolated the bands from 1690 irreducible k-points. The sums over the Fermi surface are at 300 K, without spin–orbit coupling. The plasma frequency is Drude's, unscreened. All electrons are taken to have one mean free path λ, which isn't calculated. Correlations that make electrons heavier are left out.", "These are the figures of the magnetic order that is given, and can change much with that order.", "The remaining notes are on the crystal's structure and ground state.", "r²SCAN can give a metal moments that are too large, or that the real one lacks, and can choose the wrong order."], "values": {"plasma_frequency_eV": 4.26, "rms_fermi_velocity_1e5_m_per_s": 4.49, "resistivity_times_mean_free_path_1e-16_ohm_m2": 13.0, "lowest_plasma_frequency_eV": 3.67, "highest_plasma_frequency_eV": 4.79, "resistivity_times_mean_free_path_along_best_axis_1e-16_ohm_m2": 9.95, "resistivity_times_mean_free_path_along_worst_axis_1e-16_ohm_m2": 18.8, "spin_polarisation_of_current_percent": 26}, "structure": {"cell": {"a": 3.244, "b": 4.567, "c": 9.14}, "sites": [["Zr", "1a", 0, 0, 0], ["Zr", "1c", 0, 0, 0.5], ["Zr", "2r", 0, 0.5, 0.2443], ["Co", "1f", 0.5, 0.5, 0], ["Co", "2s", 0.5, 0, 0.2491], ["Ir", "1h", 0.5, 0.5, 0.5]], "relaxed_in": "r²SCAN", "starting_structure": "a calculated one from the Alexandria database"}, "ground_state": {"method": "r²SCAN", "program": "dft", "energy_above_hull_meV_per_atom": 0, "magnetic_order": "ferromagnetic"}, "notes_on_the_results": {"notes": ["The plasma frequency is 4.79 eV along a, 4.24 along b and 3.67 along c, with a root mean square of 4.26.", "The resistivity times λ is 9.95 × 10⁻¹⁶ Ω m² along a, 13.1 along b and 18.8 along c, with a harmonic mean of 13.0.", "The mean plasma frequency is 3.38 eV for the majority spin and 2.58 eV for the minority spin, which add in squares. In these sums the two spins have 0.44 and 0.14 states per eV and atom, with root-mean-square velocities of 4.10 and 5.51 × 10⁵ m/s. With one relaxation time, the current's spin polarisation is 26%, in favour of the majority spin."]}, "run_times": {"this_property": ["r²SCAN single point with band energies, 10 runs (8 atoms, 640 k-points, spin-polarised): from 15 s (bands at 108 k-points) to 34 s (bands at 564 k-points) on 16 vCPUs (AMD EPYC), summing to 4.2 min.", "BoltzTraP2, band interpolation and Boltzmann transport, 4 runs (8 atoms, 16 bands): from 11 s (108 irreducible k-points) to 33 s (1,690 irreducible k-points) on 4 vCPUs (AMD EPYC), summing to 71 s.", "Together these used 71 vCPU-minutes."]}}